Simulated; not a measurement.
{"material": "GaN with La on 8.33% of the cation sites, as a (0001) film at 0% biaxial strain", "wanted": "its permittivity, stiffness and piezoelectric constants", "series": ["GaN with 4 X on cation sites, in a cell of 48 formula units, as a film at 0% strain: the element X changes", "Wurtzites with 4 La on cation sites, in a cell of 48 formula units, as a film at 0% strain: the host changes", "GaN with n La on cation sites, in a cell of 48 formula units, as a film at 0% strain: the number n changes", "GaN with 4 La on cation sites, in a cell of 48 formula units, as a film: the strain changes"], "method": "Plane-wave PAW DFT in our DFT code, at 0 K, in a neutral periodic cell of 48 formula units, Ga44La4N48, with a smooth cutoff centred at 570 eV (510 in HSE06). Structures were searched with the learned potential PET-MAD, and relaxed on the forces of r²SCAN+rVV10. The cations are in one fixed quasi-random arrangement. The film is a bulk cell with no surfaces, whose plane is held at this strain from the same composition's stress-free wurtzite phase (positive is tensile). Its height is free. Values in r²SCAN, PBEsol and LDA are each relaxed again in that functional, on its own lattice. Gaps are between the last filled and the first empty level on four k-points that include Γ, after a search for lower electronic states, and HSE06's are on the r²SCAN+rVV10 structures. Optical permittivities and Born charges are by perturbation theory, on k-points that our DFT code refines. The ions' harmonic response, the stiffness and the Berry phases are by finite differences on a shifted 2×2×2 k-mesh.", "definitions": "Permittivities are relative and at fixed strain, stiffnesses are at fixed field, and piezoelectric constants are the proper ones. All are those of one domain, with no part from moving walls, hopping defects or a change of phase. Axis 3 is c, from a cation to the anion that it bonds along c, and the tensors are averaged about it. d33f = e33/C33 and e31f = e31 − e33·C13/C33 are a clamped film's, kt² = e33²/(e33² + ε₀·ε33·C33), and the sound speed is the longitudinal one at open circuit. Stiffnesses are the slopes of the stress in the strained state, and C13 is that of σ3. The effective polar frequency is that at which one vibration with all the Born charges' strength would give the ions' part of the permittivity. The shifts are means along axis 3, for a field or a strain along it, and linearity is tested only there. Coordinations are Hoppe's effective ones.", "known_errors": ["Mean errors of r²SCAN+rVV10 against measurements at room temperature, with marks that were set beforehand: undoped wurtzites' stiffness, 5% on 15 values (mark 10%); undoped wurtzites' piezoelectric constants, 17% on 6 values (mark 20%); undoped wurtzites' static permittivity, 8% on 5 values (mark 15%); d33 in wurtzite alloys other than AlScN, 57% on 4 values (mark 30%), which misses; their gain in d33, 37% on 6 changes with doping (mark 50%); wurtzites' optical permittivity, 12% on 11 values (mark 10%) and 37% on 5 changes with doping (mark 50%), which misses.", "For GaN alone, the sizes were off by these amounts: static permittivity +0 to +1% (2 values); stiffness −2 to +5% (5 values); optical permittivity +1% (1 value).", "Most alloys' measured values are films' or resonators', and laboratories differ by up to about half, so that error may not all be the method's. Strained films, GaN's piezoelectric constants and hosts other than AlN, GaN and ZnO weren't checked against measurements.", "Against denser k-meshes, in three alloys, the semilocal permittivities, stiffnesses and e33 moved by 0.2% at most, and the shears' e by under 2%.", "In 8 polar cells VASP, along our DFT code's patterns of shifts, differed on average by 12.6% in the ions' part of ε33, 1.2% in e33 and 0.3% in C33.", "In 12 nitride alloys, the standard deviation between two or three quasi-random arrangements was 0 to 8% in e33, 1 to 12% in d33f and 0 to 5% in ε33."], "phases": {"wurtzite": {"static_permittivity_33": {"r²SCAN+rVV10": 12.43, "r²SCAN": 12.54, "PBEsol": 13.23, "LDA": 12.72}, "static_permittivity_11": {"r²SCAN+rVV10": 11.13, "r²SCAN": 11.2, "PBEsol": 11.77, "LDA": 11.38}, "optical_permittivity_33": {"r²SCAN+rVV10": 5.95, "r²SCAN": 5.94, "PBEsol": 6.51, "LDA": 6.31}, "optical_permittivity_11": {"r²SCAN+rVV10": 5.82, "r²SCAN": 5.81, "PBEsol": 6.36, "LDA": 6.18}, "e33_C_per_m2": {"r²SCAN+rVV10": 0.92, "r²SCAN": 0.86, "PBEsol": 0.93, "LDA": 0.99}, "e31_C_per_m2": {"r²SCAN+rVV10": -0.48, "r²SCAN": -0.45, "PBEsol": -0.49, "LDA": -0.53}, "e15_C_per_m2": {"r²SCAN+rVV10": -0.38, "r²SCAN": -0.35, "PBEsol": -0.36, "LDA": -0.4}, "d33f_pm_per_V": {"r²SCAN+rVV10": 2.73, "r²SCAN": 2.57, "PBEsol": 2.93, "LDA": 2.92}, "e31f_C_per_m2": {"r²SCAN+rVV10": -0.77, "r²SCAN": -0.71, "PBEsol": -0.78, "LDA": -0.84}, "thickness_coupling_kt2_percent": {"r²SCAN+rVV10": 2.2, "r²SCAN": 1.9, "PBEsol": 2.3, "LDA": 2.5}, "C33_GPa": {"r²SCAN+rVV10": 337, "r²SCAN": 333, "PBEsol": 316, "LDA": 339}, "C11_GPa": {"r²SCAN+rVV10": 305, "r²SCAN": 302, "PBEsol": 288, "LDA": 306}, "C12_GPa": {"r²SCAN+rVV10": 132, "r²SCAN": 127, "PBEsol": 124, "LDA": 134}, "C13_GPa": {"r²SCAN+rVV10": 104, "r²SCAN": 101, "PBEsol": 100, "LDA": 108}, "C44_GPa": {"r²SCAN+rVV10": 80, "r²SCAN": 80, "PBEsol": 75, "LDA": 79}, "sound_speed_along_c_km_per_s": {"r²SCAN+rVV10": 7.46, "r²SCAN": 7.42, "PBEsol": 7.24, "LDA": 7.4}, "gap_eV": {"r²SCAN+rVV10": 1.88, "r²SCAN": 1.88, "PBEsol": 1.43, "LDA": 1.61, "HSE06": 2.8}, "lattice_constants_A": {"r²SCAN+rVV10": [3.248, 5.249], "r²SCAN": [3.256, 5.26], "PBEsol": [3.253, 5.254], "LDA": [3.222, 5.208]}, "what_explains_them_in_r²SCAN+rVV10": {"c_over_a": 1.616, "mean_u": 0.3787, "least_and_most_buckling_of_a_column_A": [0.44, 0.71], "volume_per_cation_site_A3": 23.98, "density_g_per_cm3": 6.197, "by_element": {"Ga": {"coordination": 4.0, "bond_A": 1.956, "bader_charge_e": 1.65, "born_charge_11_33_e": [2.67, 2.79], "shift_against_N_pm_per_MV_per_cm": 0.27, "shift_against_N_pm_per_percent_of_strain": 0.74}, "La": {"coordination": 4.1, "bond_A": 2.326, "bader_charge_e": 1.85, "born_charge_11_33_e": [3.9, 4.03], "shift_against_N_pm_per_MV_per_cm": 0.52, "shift_against_N_pm_per_percent_of_strain": 2.87}, "N": {"coordination": 3.8, "bond_A": 1.961, "bader_charge_e": -1.66, "born_charge_11_33_e": [-2.77, -2.89]}}, "mean_stress_in_the_plane_GPa": 0.0, "effective_polar_frequency_11_33_per_cm": [502, 475], "ions'_part_of_the_permittivity_33": {"linear": 6.48, "between fields of ±1 MV/cm": 6.48}, "with_the_ions_clamped": {"e33_C_per_m2": -0.93, "C33_GPa": 412}, "ions'_part_of_e33_C_per_m2": {"linear": 1.85, "between strains of ±0.5%": 1.85}}}}, "changes": {"from": "GaN with La on 8.33% of the cation sites, stress-free", "the wurtzite phase's static permittivity along c": {"r²SCAN+rVV10": 0.0, "r²SCAN": 0.0, "PBEsol": 0.0, "LDA": 0.0, "methods_agree_on_the_sign": "too close to tell"}, "the wurtzite phase's e33, in C/m²": {"r²SCAN+rVV10": 0.0, "r²SCAN": 0.01, "PBEsol": 0.0, "LDA": 0.0, "methods_agree_on_the_sign": "too close to tell"}, "the wurtzite phase's d33 with its plane clamped, in pm/V": {"r²SCAN+rVV10": 0.0, "r²SCAN": 0.0, "PBEsol": 0.0, "LDA": 0.0, "methods_agree_on_the_sign": "too close to tell"}, "the wurtzite phase's thickness coupling kt², in %": {"r²SCAN+rVV10": 0.0, "r²SCAN": 0.0, "PBEsol": 0.0, "LDA": 0.0, "methods_agree_on_the_sign": "too close to tell"}, "the wurtzite phase's C33, in GPa": {"r²SCAN+rVV10": 0, "r²SCAN": 1, "PBEsol": 0, "LDA": 0, "methods_agree_on_the_sign": "too close to tell"}}, "r²SCAN+rVV10_structure_of_the_wurtzite_phase": {"cell_A": [[9.745, 0.0, 0.0], [0.0, 11.253, 0.0], [0.0, 0.0, 10.497]], "fractional_positions": {"Ga": "0.9982 0.0032 0.0001; 0.1639 0.2511 0.9981; 0.0022 0.1676 0.2503; 0.1553 0.4151 0.2448; 0.9926 0.9993 0.4999; 0.1576 0.2525 0.4993; 0.9992 0.1673 0.7488; 0.1608 0.4190 0.7563; 0.9969 0.5012 0.0001; 0.1630 0.7498 0.0011; 0.0031 0.6682 0.2499; 0.1578 0.9162 0.2442; 0.9912 0.4977 0.5011; 0.1560 0.7555 0.4997; 0.0013 0.6644 0.7498; 0.1596 0.9149 0.7591; 0.3314 0.0007 0.0019; 0.5005 0.2458 0.0085; 0.3279 0.1748 0.2454; 0.5100 0.4051 0.2466; 0.5097 0.2430 0.4909; 0.3289 0.1576 0.7550; 0.3293 0.5035 0.0131; 0.4943 0.7537 0.9925; 0.3268 0.6833 0.2475; 0.5014 0.9226 0.2411; 0.5076 0.7548 0.5099; 0.3248 0.6722 0.7546; 0.5013 0.9166 0.7579; 0.6695 0.0013 0.9984; 0.8337 0.2490 0.9991; 0.6724 0.1623 0.2490; 0.8377 0.4086 0.2513; 0.6779 0.9950 0.4976; 0.8338 0.2479 0.4989; 0.6685 0.1549 0.7459; 0.8407 0.4149 0.7516; 0.6701 0.4960 0.0038; 0.8403 0.7547 0.9951; 0.8415 0.9223 0.2487; 0.6815 0.4973 0.5064; 0.8369 0.7504 0.5089; 0.6734 0.6702 0.7516; 0.8373 0.9174 0.7507", "La": "0.3368 0.9999 0.4938; 0.5007 0.4044 0.7540; 0.3298 0.5032 0.4776; 0.6645 0.6733 0.2502", "N": "0.0010 0.0073 0.1853; 0.1628 0.2526 0.1829; 0.9979 0.1626 0.4390; 0.1314 0.4053 0.4264; 0.0005 0.0022 0.6887; 0.1676 0.2508 0.6902; 0.9995 0.1677 0.9358; 0.1648 0.4181 0.9451; 0.9948 0.5030 0.1861; 0.1614 0.7511 0.1857; 0.9970 0.6622 0.4396; 0.1364 0.9096 0.4268; 0.0002 0.4987 0.6890; 0.1611 0.7541 0.6887; 0.0008 0.6652 0.9358; 0.1628 0.9166 0.9462; 0.3284 0.0055 0.1958; 0.5028 0.2404 0.1916; 0.3298 0.2004 0.4262; 0.5345 0.4042 0.4361; 0.3277 0.9916 0.7166; 0.4973 0.2095 0.6719; 0.3327 0.1690 0.9425; 0.4951 0.4164 0.9733; 0.3328 0.5039 0.2070; 0.4728 0.7679 0.1713; 0.3339 0.7080 0.4320; 0.5349 0.9040 0.4231; 0.3110 0.5124 0.6997; 0.4985 0.7504 0.6980; 0.3289 0.6675 0.9415; 0.5018 0.9213 0.9424; 0.6720 0.9994 0.1842; 0.8370 0.2454 0.1872; 0.6745 0.1583 0.4352; 0.8352 0.4119 0.4381; 0.6699 0.9910 0.6870; 0.8308 0.2484 0.6877; 0.6660 0.1680 0.9356; 0.8343 0.4142 0.9379; 0.6740 0.4764 0.1844; 0.8609 0.7659 0.1774; 0.6696 0.6640 0.4709; 0.8366 0.9117 0.4373; 0.6919 0.5093 0.6900; 0.8397 0.7534 0.6951; 0.6676 0.6672 0.9456; 0.8346 0.9203 0.9361"}}, "run_times": ["one phase's search with PET-MAD, and its r²SCAN+rVV10 relaxations in our DFT code (96 atoms): 190 s on 4 vCPUs (AMD EPYC).", "one phase's search with PET-MAD, and its r²SCAN+rVV10 relaxations in our DFT code (96 atoms): 157 s on 8 vCPUs (AMD EPYC).", "one phase's r²SCAN+rVV10 relaxations in our DFT code as a clamped film, with starts and steps from PET-MAD (96 atoms): 157 s on 8 vCPUs (AMD EPYC).", "r²SCAN+rVV10 relaxations and responses to fields and strains, for 1 phase, in our DFT code (96 atoms): 114 s on one H200.", "the phases relaxed again in r²SCAN, in our DFT code, with steps from PET-MAD (96 atoms): 137 s on 8 vCPUs (AMD EPYC).", "r²SCAN relaxations and responses to fields and strains, for 1 phase, in our DFT code (96 atoms): 96 s on one H200.", "the phases relaxed again in PBEsol, in our DFT code, with steps from PET-MAD (96 atoms): 99 s on 8 vCPUs (AMD EPYC).", "PBEsol relaxations and responses to fields and strains, for 1 phase, in our DFT code (96 atoms): 67 s on one H200.", "the phases relaxed again in LDA, in our DFT code, with steps from PET-MAD (96 atoms): 91 s on 8 vCPUs (AMD EPYC).", "LDA relaxations and responses to fields and strains, for 1 phase, in our DFT code (96 atoms): 64 s on one H200.", "HSE06 single points in our DFT code, with a search for lower electronic states (96 atoms): 11 s on one H200."]}